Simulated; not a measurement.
{"formula": "FeO", "space_group": "C2/c", "property": "effective masses", "method": {"name": "r²SCAN+U without spin–orbit coupling or phonons, as the bare bands' conductivity masses, averaged over each edge's carriers at 300 K", "program": "The DFT code and BoltzTraP2 26.3.1"}, "notes": ["A carrier's mass is the harmonic mean over directions.", "The distance to the next band is the least at one k-point, among the states within 0.1 eV of the edge.", "The moments are held in their order, which a real crystal may have lost at 300 K. Another order, even of nearly the same energy, can halve or double a heavy mass.", "These masses can depend strongly on the U, and with the same U two codes differed by a quarter in one of our tests. Real carriers in such a crystal may hop as small polarons, which are left out.", "The remaining notes are on the crystal's structure and ground state.", "In our tests on oxides, the gap in r²SCAN with a U missed measured ones by 0.5 eV on average, and was about as often too wide as too narrow.", "r²SCAN+U can choose the wrong magnetic order, or give one to a crystal that really has none.", "With a U, an order of the d orbitals can distort a crystal far more than it really does."], "caution": "Some of these results are doubtful; see the notes after them.", "structure": {"cell": {"a": 5.416, "b": 3.06, "c": 5.362, "beta": 112.07}, "sites": [["Fe", "4c", 0.25, 0.25, 0], ["O", "4e", 0, 0.2037, 0.25]], "relaxed_in": "r²SCAN+U (U = 2.5 eV on Fe)", "starting_structure": "a calculated one from the Materials Project"}, "values": {"electron_mass_mₑ": 0.34, "electron_masses_by_direction_mₑ": {"at 14° from a": 0.33, "along b": 0.34, "at 14° from the normal to the ab plane": 0.35}, "electron_density_of_states_mass_mₑ": 0.34, "effective_density_of_conduction_states_at_300_K_per_cm3": 4.9e+18, "distance_to_the_next_conduction_band_of_its_spin_eV": 0.79, "hole_mass_mₑ": 9.3, "hole_masses_by_direction_mₑ": {"along b": 5.8, "at 10° from c": 11, "at 10° from the normal to the bc plane": 17}, "hole_density_of_states_mass_mₑ": 13, "effective_density_of_valence_states_at_300_K_per_cm3": 1.2e+21, "distance_to_the_next_valence_band_of_its_spin_eV": 0.0}, "ground_state": {"method": "r²SCAN+U", "program": "dft", "energy_above_hull_meV_per_atom": 10, "magnetic_order": "antiferromagnetic"}, "notes_on_the_results": {"notes": ["The magnetic cell is twice as large as the crystal's primitive cell. That folds the bands, so the next band can be the same one, brought from another wavevector.", "The remaining notes are on the crystal's structure and ground state.", "The crystal's relaxation began in space group C2/m with 4 atoms in the primitive cell, and didn't keep that symmetry.", "The lowest calculated mixture of competing phases rests on the fitted energy of Fe, with which that metal's compounds are usually off by 0.1 eV for each of its atoms, and seldom by over 0.3. Alloys and other metal-rich compounds of Fe are left out in r²SCAN+U, and one of them might lower the mixture."], "on_the_method": {"known_error": "We have no test on magnets or on bands as narrow as its holes', whose masses depend strongly on the functional and the U, and whose real carriers often hop as small polarons."}}, "run_times": {"this_property": ["r²SCAN+U single point with band energies, 6 runs (8 atoms, 432 k-points, spin-polarised): from 9 s (bands at 1 k-point) to 17 s (bands at 338 k-points) on 16 vCPUs (AMD EPYC), summing to 78 s.", "BoltzTraP2, band interpolation and Boltzmann transport (8 atoms, 6 bands, 826 irreducible k-points): 28 s on 4 vCPUs (AMD EPYC).", "Together these used 23 vCPU-minutes."]}}